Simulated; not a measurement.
{"material": "amorphous Li₃₅Al₃₄Si₃₁ oxide", "family": "silicate glasses and oxynitrides", "design": {"base": "Al", "second": "Si", "second_percent": 31, "third": "Li", "third_percent": 35, "fourth": null, "fourth_percent": 0, "nitrogen": 0}, "nominal_atomic_percent": {"Al": 14.75, "Li": 15.18, "O": 56.62, "Si": 13.45}, "method": "The learned potential PET-MAD-S 1.6 cooled 6 melts of about 100 atoms (starting temperature 3900 to 4400 K) at 110 to 120 K/ps, with its pressure corrected to DFT's, to 45% of their starting temperature, and then to 300 K in a few ps. r²SCAN+rVV10 then relaxed each glass's atoms and volume at 0 K. Springs kept the hot anions from pairing. So fast a quench leaves more disorder than a real glass has, and the composition may really crystallise or unmix. VASP then calculated the cells in r²SCAN+rVV10 at one k-point, without spin. A cell counts as relaxed if no force is over 0.15 eV/Å. A learned potential proposes how the ions follow a strain or a field, and directions in which it slides are pinned. That can leave one cell's modulus a fifth too high. The moduli are Voigt's averages, an upper bound. Neighbours are counted within 1.32 times the cation's usual distance to its three nearest anions, and their means are over the cations. The mean bond length averages each kind of bond's median. The formation energy is from the elements' crystals and molecules, whose runs had their own cutoff and k-meshes, with no correction. The electrons' responses are plain r²SCAN's. The spectrum is of independent electrons on a finer mesh, with the empty bands raised by HSE06's shift. Tauc's line is fitted where α is 30,000 to 200,000 per cm, and no gap is given where it ends well below the cells' lowest transitions. The index is at 633 nm, from ε∞ in a finite field, with that spectrum's dispersion.", "check_against_measurements": {"summary": "Against measurements on dense films and bulk glasses of oxides and oxynitrides, this method's mean error, and its root-mean-square error in a change, were: density 1% low and 5% (45 cases); Young's modulus 18% low and 21% (29 cases); index 1% high and 3% (34 cases); dielectric constant κ 3% low and 37% (76 cases); Tauc gap 13% low and 23% (31 cases, and 1 with no value). Over amorphous materials of all sorts, they were 1% high and 2% for 50 bond lengths, and 1% high and 13% for 53 coordination numbers. No formation energy or thermal conductivity was compared.", "properties": {"density": {"bar": "met", "least_change_taken_as_resolved": "12%"}, "Young's modulus": {"bar": "missed, with an error in a change of 21% (23% among films), against a bar of 11% and 64% for predicting no change", "least_change_taken_as_resolved": "26%"}, "refractive index": {"bar": "missed, with an error in a change of 4.1% among films, against a bar of 3.5% and 19% for predicting no change", "least_change_taken_as_resolved": "7%"}, "dielectric constant κ": {"bar": "missed, with an error in a change of 37% (45% among films), against a bar of 15% and 90% for predicting no change", "least_change_taken_as_resolved": "45%"}, "Tauc gap": {"bar": "missed, with an error in a change of 23%, against a bar of 9% and 39% for predicting no change", "least_change_taken_as_resolved": "26%"}, "mean bond length": {"bar": "missed, with an error in a change of 2.7% among films, against a bar of 2% and 22% for predicting no change", "least_change_taken_as_resolved": "4%"}, "mean coordination number": {"bar": "missed, with an error in a change of 13% (15% among films), against a bar of 10% and 69% for predicting no change", "least_change_taken_as_resolved": "17%"}}}, "density_g_per_cm3": {"mean": 2.56, "standard_error": 0.042, "cells": 6}, "youngs_modulus_gpa": {"mean": 91.162, "standard_error": 4.493, "cells": 6}, "refractive_index": {"mean": 1.581, "standard_error": 0.013, "cells": 4}, "static_dielectric_constant": {"mean": 7.525, "standard_error": 0.461, "cells": 4}, "tauc_gap_ev": {"mean": 6.164, "standard_error": 0.096, "cells": 4}, "mean_coordination": {"mean": 4.08, "standard_error": 0.017, "cells": 6}, "mean_bond_length_angstrom": {"mean": 1.82, "standard_error": 0.004, "cells": 6}, "formation_energy_ev_per_atom": {"mean": -2.945, "standard_error": 0.007, "cells": 6}, "reuss_lower_bound_on_youngs_modulus_gpa": 84.146, "neighbours": {"Al": {"O": {"number": 4.101, "median_distance_angstrom": 1.763}}, "Li": {"O": {"number": 4.132, "median_distance_angstrom": 2.04}}, "O": {"Al": {"number": 1.07, "median_distance_angstrom": 1.763}, "Li": {"number": 1.103, "median_distance_angstrom": 2.04}, "Si": {"number": 0.95, "median_distance_angstrom": 1.628}}, "Si": {"O": {"number": 4.0, "median_distance_angstrom": 1.628}}}, "spectrum": {"note": "Near and below the gap it includes the defect states that so fast a quench leaves.", "photon_energy_ev": [5.2, 5.7, 6.2, 6.7, 7.2, 7.7, 8.2, 8.7, 9.2], "epsilon_2": [0.0, 0.002, 0.026, 0.07, 0.176, 0.327, 0.557, 0.808, 1.0]}, "notes_on_the_results": {"remarks": ["HSE06's highest filled and lowest empty levels at Γ, which may be a defect's, lie 5.85, 6.10, 5.58, 5.59 eV apart in the cells. It puts the six levels on each side of the gap 1.15 eV further apart, on average, than r²SCAN does.", "Tauc's line is fitted to the cells' mean r²SCAN spectrum of independent electrons, raised by that much, where α is 30,000 to 200,000 cm⁻¹. α first reaches 10,000 cm⁻¹ at 6.55 eV and 100,000 cm⁻¹ at 8.00 eV.", "The cells' own indices are 1.605, 1.576, 1.596, 1.545, and those cells' mean density is 2.578 g/cm³."]}, "run_times": ["melt and quench on the learned potential PET-MAD-S 1.6 (with VASP's single points, to correct its pressure), 6 runs (99 to 102 atoms): 5,829 to 6,080 s each on 4 vCPUs (Intel Xeon).", "r²SCAN+rVV10 relaxation in VASP, 6 runs (99 to 102 atoms): 238 to 414 s each on 16 vCPUs (AMD EPYC).", "r²SCAN response to a field in VASP, 4 runs (99 to 102 atoms): 467 to 572 s each on 16 vCPUs (AMD EPYC, Intel Xeon).", "r²SCAN+rVV10 force constants in VASP, 4 runs (99 to 102 atoms): 335 to 556 s each on 16 vCPUs (AMD EPYC, Intel Xeon).", "r²SCAN+rVV10 elastic constants in VASP, 6 runs (99 to 102 atoms): 578 to 1,043 s each on 16 vCPUs (AMD EPYC, Intel Xeon).", "HSE06 levels in VASP, 4 runs (99 to 102 atoms): 109 to 127 s each on 16 vCPUs (AMD EPYC).", "r²SCAN optical spectrum in VASP, 4 runs (99 to 102 atoms): 316 to 548 s each on 16 vCPUs (AMD EPYC, Intel Xeon)."]}